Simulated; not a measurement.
{"formula": "Ca3Al2Si3O12", "space_group": "Ia-3d", "property": "the elastic constants, and the bulk, shear and Young's moduli", "method": {"name": "small strains, starting from the crystal as relaxed in BEEF-vdW", "program": "VASP 6.6.1", "run_in": "BEEF-vdW", "as_run": ["VASP strained the relaxed crystal, in BEEF-vdW."], "in_general": "The cell is strained slightly along each independent direction, its atoms are relaxed, and the elastic constants are read from the stresses, in the ground state's own method and magnetic order. The moduli are Hill's means for a dense polycrystal at 0 K. They say how a perfect crystal gives at first, and nothing of when it yields or breaks. Our DFT code, VASP or ABINIT gives the forces and stresses, and our own scripts fit the constants to them. Outside our DFT code they also relax the atoms, and they correct VASP's stress for its cutoff."}, "notes": ["VASP strained the relaxed crystal, in BEEF-vdW."], "values": {"bulk_modulus_in_GPa": 151, "shear_modulus_in_GPa": 98, "Young's_modulus_in_GPa": 241}, "structure": {"cell": {"a": 11.974}, "sites": [["Ca", "24c", 0.125, 0, 0.25], ["Al", "16a", 0, 0, 0], ["Si", "24d", 0.375, 0, 0.25], ["O", "96h", 0.0381, 0.0446, 0.6515]], "relaxed_in": "BEEF-vdW", "starting_structure": "a measured one from the Crystallography Open Database"}, "notes_on_the_results": {"notes": ["Elastic constants in GPa (atoms relaxed under strains of about 1%): C₁₁ = 287, C₁₂ = 82.5, C₄₄ = 94.7.", "A polycrystal, by Hill's mean: bulk modulus 151 GPa, shear modulus 97.6 GPa, Young's modulus 241 GPa, Poisson's ratio 0.23."]}, "run_times": {"this_calculation": ["The learned potential PET-OMat, finite-difference Hessian to precondition DFT's relaxation, 2 runs (80 atoms): 21 s each on 4 vCPUs (AMD EPYC).", "VASP, BEEF-vdW relaxation in a fixed cell for the elastic constants, 2 runs (80 atoms, 3×3×3 k-mesh, 3 steps): 22 to 31 min each on 32 vCPUs (AMD EPYC).", "Together these used 29 vCPU-hours."]}}